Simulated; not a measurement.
{"film": "amorphous In–Ga–Zn oxide (In:Ga:Zn = 2:1:3)", "defect": "an added water molecule", "series": "Water molecules in amorphous In–Ga–Zn oxide (In:Ga:Zn = 2:1:3), from site to site", "method": "Plane-wave PAW DFT in our DFT code, at the one k-point (¼, ¼, ¼) and at the film's own fixed lattice. r²SCAN found the structures, with the middle of a smooth cutoff at 330 eV in the searches and then at 540 eV. HSE06, DD-PBE0 and HISS are single points at those structures, at 510 eV. DD-PBE0 has 1/ε∞ = 0.26 of exact exchange, by the film's calculated ε∞, and HISS is a double range-separated hybrid. An even number of electrons was relaxed without spin, and then tested for a lower magnetic state in r²SCAN, but not in the hybrids. \"HSE06, relaxed\" is no single point, but has each structure converged again in HSE06. At each charge DFT relaxed starting structures about the site. Where a first round of those gave a form of the wanted sort, with an even number of electrons, a learned potential proposed more. The lowest form of that sort was taken, which needn't be the lowest in the cell. Where hops were searched, it then settled, step by step, into any lower minimum that it reaches with its charge kept, either over less than 0.2 eV or, if that minimum is no hop away, by a way no higher than its lowest hop. The film wasn't annealed about it. Only the neutral molecule was searched, whole or split into two hydroxyls. For those, each H in turn was also tried on every O within 6 Å of the chosen one, so they needn't be neighbours. The first starts lay within about 3.5 Å of the chosen O, and were followed wherever they relaxed to. No dispersion correction was added, which would lower a molecule's energy in the film. Its turning and rattling are treated as harmonic vibrations, which is crude in a wide void. A formation energy counts from the free molecule at rest. The edges are from a 2×2×2 mesh through Γ. Electrons that spread over more than a quarter of the atoms are the band's, and give no value. Atoms' charges and spins, lengths and harmonic wavenumbers are r²SCAN's, the last with all but the defect's own atoms held. A free energy adds the ideal gases, those atoms' modes and an O₂'s spin states, less the chosen O's three modes for each O of the film that those atoms include or replace, and no other change in the film's vibrations or edges. To see whether the glass itself had relaxed, each of r²SCAN's forms was undone and relaxed, which can miss a gain. A form one hop away wasn't, and may include one. It's the end of a hop that was recorded, and others may end lower. In, Ga and Zn count as bonded to O, F or N within 2.65, 2.35 and 2.5 Å, and to Cl within 0.35 more. Two anions are bonded within 2.1 Å, or 2.3 with Cl. A metal's count of O leaves out an added O₂. Its bond to O is broken or made if it passes that length by 0.15 Å on both sides. Coordinates are in Å from the middle of the defect's anions, or from the O that has most of a lone hole, as are a form's distances to the chosen site and to other forms. The film's change leaves out any atom that is added or taken out, with its bonds.", "film's_making": "The film is modelled by 7 cubic, periodic and stoichiometric cells of 162 atoms, with no surface and no hydrogen of their own. A learned potential cooled each from a melt, at 10 K/ps from 1,900 to 700 K, at no pressure. 3 more of this film's cells were dropped for beginning to crystallise. r²SCAN relaxed the cells to zero pressure, though a cube keeps a shear stress of about 1 GPa, and aged them: it put a vacancy (neutral, and +2) or a proton at each O, or a hydride beside each metal atom, relaxed, undid that and relaxed again, and kept any form that was over 0.04 eV lower with no O–O or metal–metal bond. A wider search can still find lower ones. A sputtered or ALD film isn't made so, and its structure may differ.", "known_errors": "At 30 sites of ten such defects in three compositions, r²SCAN's search was repeated with up to twice the starts and other random shakes. Of their 55 forms, 51 kept their energy within 0.05 eV. The other four differed by 0.3 to 0.5 eV (20 to 35% of r²SCAN's mean gap), two each way, so a search can miss a lower form. In cells four times as large, relaxed again in r²SCAN at the lower cutoff and with no new search, 55 formation energies moved by 0.13 eV, and 39 levels by 0.12 (root mean squares; both about 9% of that gap). Those of charged added O, of two holes and of two trapped electrons moved by up to 0.5. At the same structures, 16 r²SCAN levels differed in VASP by 0.04 eV, and 47 formation energies by 0.08 (root mean squares; 3 and 6% of that gap).", "lab_check": "No energy or level of this defect in an amorphous film was compared with a measurement, so those and their trends with composition are unchecked. In crystals, the enthalpies of making Zn(OH)₂, GaOOH and In(OH)₃ from their metals' oxides and water vapour were compared with measured ones, at 298 K and with r²SCAN's harmonic modes. HSE06's were 20% off (0.14 eV for each H₂O; a root mean square), within our bar of 0.2 eV, DD-PBE0's 19%, HISS's 18% and r²SCAN's 6%. HSE06's changes between metals were off by 97% of the measured changes (0.2 eV), which misses our bar of 50%, mostly as it binds GaOOH's water too weakly. The other hybrids' were about as far off, and r²SCAN's by 25%.", "cell": {"atoms": "In24 Ga12 Zn36 O90", "side_Å": 12.69, "film's_density_g/cm³": 6.06}, "site": "cell 3, site 130, an O that was chosen beside its cell's widest void", "cell's_gap_eV": {"r²SCAN": 1.1, "HSE06": 2.27, "DD-PBE0": 3.06, "HISS": 3.16, "HSE06, relaxed": 2.33}, "charges": [{"charge": "0", "starting_structures": "172", "it_is": "two hydroxyls", "its_anions": [{"atom": "O", "its_metals_(and_how_many_O_each_has)": "Zn at 2.01 Å (4 O), In at 2.18 Å (5 O), In at 2.30 Å (6 O)", "Bader_charge_e": -1.27}, {"atom": "O", "its_metals_(and_how_many_O_each_has)": "Zn at 1.92 Å (4 O), In at 2.13 Å (6 O)", "Bader_charge_e": -1.29}], "hydrogen": [{"nearest_O_Å": 0.999, "next_O_Å": 1.6, "between_those_O_Å": 2.58, "nearest_O's_metals": "Zn at 2.01 Å (4 O), In at 2.18 Å (5 O), In at 2.30 Å (6 O)", "other_H_Å": 8.478, "Bader_charge_e": 0.61}, {"nearest_O_Å": 1.008, "next_O_Å": 1.52, "between_those_O_Å": 2.52, "nearest_O's_metals": "Zn at 1.92 Å (4 O), In at 2.13 Å (6 O)", "other_H_Å": 8.478, "Bader_charge_e": 0.62}], "from_the_chosen_site_Å": 2.18, "film's_change": {"furthest_move": "O by 1.26 Å", "move_over_0.5_Å": "1 O and 1 Zn", "bonds_broken": "1 Zn–O", "bonds_made": "1 In–O and 3 Zn–O"}, "atoms_within_3.5_Å_xyz": "In -0.48 0.43 -0.34; O -0.53 -1.67 -0.30; O -0.36 1.15 1.77; O 1.34 1.69 -0.51; O 1.72 -0.87 1.54; O -2.53 0.23 0.42; O -0.07 0.44 -2.66; Zn 0.30 -0.41 2.80; O -1.22 2.38 -1.14; Zn 1.09 2.34 1.38; In 1.33 -2.70 0.54; Ga -2.59 -1.63 0.87; O -1.63 -1.10 2.63", "its_own_atoms'_wavenumbers_cm⁻¹": [3021, 2843, 1248, 1207, 1066, 1032, 516, 445, 412, 381, 348, 250], "formation_energy_eV": {"r²SCAN": -1.07, "HSE06": -0.82, "DD-PBE0": -0.85, "HISS": -1.02, "HSE06, relaxed": -0.81}, "to_add_for_a_free_energy_eV": {"against": "0.01 bar of H₂O", "100 °C": 0.87}, "lowest_form_of_the_other_sort": {"it_is": "a whole molecule", "its_anions": [{"atom": "O", "its_metals_(and_how_many_O_each_has)": "Zn at 2.34 Å (5 O), In at 2.50 Å (6 O)", "Bader_charge_e": -1.29}], "hydrogen": [{"nearest_O_Å": 1.005, "next_O_Å": 1.6, "between_those_O_Å": 2.48, "nearest_O's_metals": "Zn at 2.34 Å (5 O), In at 2.50 Å (6 O)", "other_H_Å": 1.59, "Bader_charge_e": 0.63}, {"nearest_O_Å": 0.985, "next_O_Å": 1.72, "between_those_O_Å": 2.65, "nearest_O's_metals": "Zn at 2.34 Å (5 O), In at 2.50 Å (6 O)", "other_H_Å": 1.59, "Bader_charge_e": 0.61}], "from_the_chosen_site_Å": 2.7, "film's_change": {"furthest_move": "Zn by 0.26 Å"}, "its_own_atoms'_wavenumbers_cm⁻¹": [3295, 2950, 1603, 963, 900, 699, 300, 279, 257], "formation_energy_eV": {"r²SCAN": -0.27, "HSE06": 0.08, "DD-PBE0": 0.05, "HISS": -0.07, "HSE06, relaxed": 0.09}, "to_add_for_a_free_energy_eV": {"against": "0.01 bar of H₂O", "100 °C": 0.85}}}], "two_hydroxyls_over_the_whole_molecule_eV": {"r²SCAN": -0.8, "HSE06": -0.9, "DD-PBE0": -0.9, "HISS": -0.95, "HSE06, relaxed": -0.9}, "note_on_the_runs": "A run of rough relaxations has up to four, with the time of all and the steps of the longest.", "run_times": ["rough r²SCAN relaxations of a search, in our DFT code, 47 runs (162 to 165 atoms): 70 to 2,736 s each on 4 vCPUs (AMD EPYC, Intel Xeon).", "relaxations with a learned potential, and not DFT (165 atoms): 6 s on one shared H100.", "r²SCAN relaxation and single point, in our DFT code, 3 runs (162 to 165 atoms): 152 to 462 s each on 8 vCPUs (AMD EPYC, Intel Xeon).", "single points in HSE06, DD-PBE0, HISS, with the search for lower states, in our DFT code, 3 runs (162 to 165 atoms): 38 to 67 s each on one H100.", "HSE06 relaxation and single point, in our DFT code, 3 runs (162 to 165 atoms): 23 to 28 s each on one H100.", "r²SCAN force constants by finite differences, in our DFT code, 3 runs (162 to 165 atoms): 376 to 647 s each on 8 vCPUs (AMD EPYC, Intel Xeon).", "the molecule H₂O in each method, with its modes, in our DFT code (3 atoms): 463 s on 8 vCPUs (Intel Xeon).", "single points in r²SCAN, HSE06, DD-PBE0, HISS, with the search for lower states, in our DFT code (162 atoms): 111 s on one H100.", "single points in HSE06, with the search for lower states, in our DFT code (162 atoms): 37 s on one H100."]}